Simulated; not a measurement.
{"formula": "Ag5In2Ga2", "space_group": "C2/m", "property": "plasma frequency and Fermi velocity", "method": {"name": "r²SCAN", "program": "The DFT code and BoltzTraP2 26.3.1", "known_error": "In our tests on 28 metals, its plasma frequencies missed the measured ones by 13% in the median and were mostly too high, most of all in the magnets Fe and FeSn, at 1.7 and 2.6 times the measured."}, "notes": ["BoltzTraP2 interpolated the bands from 2408 irreducible k-points. The sums over the Fermi surface are at 300 K, without spin–orbit coupling. The plasma frequency is Drude's, unscreened. All electrons are taken to have one mean free path λ, which isn't calculated. Correlations that make electrons heavier are left out."], "values": {"plasma_frequency_eV": 6.51, "rms_fermi_velocity_1e5_m_per_s": 10.2, "resistivity_times_mean_free_path_1e-16_ohm_m2": 12.5, "lowest_plasma_frequency_eV": 6.09, "highest_plasma_frequency_eV": 7.1, "resistivity_times_mean_free_path_along_best_axis_1e-16_ohm_m2": 10.5, "resistivity_times_mean_free_path_along_worst_axis_1e-16_ohm_m2": 14.5}, "structure": {"cell": {"a": 14.322, "b": 4.838, "c": 4.991, "beta": 94.7}, "sites": [["Ag", "2a", 0, 0, 0], ["Ag", "4i", 0.1011, 0, 0.5161], ["Ag", "4i", 0.3011, 0, 0.6384], ["In", "4i", 0.4235, 0, 0.2007], ["Ga", "4i", 0.2045, 0, 0.087]], "relaxed_in": "r²SCAN", "starting_structure": "a calculated one from the Alexandria database"}, "ground_state": {"method": "r²SCAN", "program": "dft", "energy_above_hull_meV_per_atom": 61, "magnetic_order": "none"}, "notes_on_the_results": {"notes": ["The plasma frequency is 7.10 eV along b, 6.28 at 3° from a and 6.09 at 3° from the normal to the ab plane, with a root mean square of 6.51. On their own k-mesh, these sums have 0.30 states per eV and atom at the Fermi level.", "The resistivity times λ is 10.5 × 10⁻¹⁶ Ω m² along b, 13.3 at 9° from the normal to the bc plane and 14.5 at 9° from c, with a harmonic mean of 12.5."]}, "run_times": {"this_property": ["r²SCAN single point with band energies, 8 runs (9 atoms, 270 k-points): from 10 s (bands at 137 k-points) to 33 s (bands at 1,204 k-points) on 16 vCPUs (AMD EPYC), summing to 2.8 min.", "BoltzTraP2, band interpolation and Boltzmann transport, 4 runs (9 atoms): from 9 s (4 bands, 137 irreducible k-points) to 30 s (5 bands, 2,408 irreducible k-points) on 4 vCPUs (Intel Xeon), summing to 60 s.", "Together these used 48 vCPU-minutes."]}}